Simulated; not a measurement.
{"formula": "Ba2MgB6O12", "space_group": "R-3", "property": "elastic stiffness", "method": {"name": "r²SCAN, from the stresses under strains of about 1% with the atoms relaxed, at 0 K", "program": "dft", "known_error": "In our tests of r²SCAN on semiconductors and insulators without moments, the bulk modulus was typically 6% from the measured one (167 crystals), and the shear modulus 4%, mostly too high (57)."}, "notes": ["The constants are the independent ones, in Voigt's notation, with x along a and y in the plane of a and b.", "The first three moduli are a polycrystal's, as Hill's means of Reuss's and Voigt's bounds, and they give the sound speeds and the Debye temperature. The hydrostatic bulk modulus is a single crystal's, in the limit of zero pressure. The minimum conductivity is Cahill's estimate of what vibrations alone would carry in the same solid fully disordered, at high temperature, and isn't the crystal's.", "An elastically stable crystal can still have unstable vibrations.", "The remaining notes are on the crystal's structure and ground state.", "The gap in r²SCAN is typically 20 to 30% too narrow, by our tests."], "caution": "Some of these results are doubtful; see the notes after them.", "values": {"bulk_modulus_GPa": 68.0, "shear_modulus_GPa": 34.9, "young_modulus_GPa": 89.3, "poisson_ratio": 0.28, "elastically_stable": true, "elastic_constants_GPa": {"C11": 186, "C12": 40.0, "C13": 33.3, "C33": 78.6, "C44": 16.1, "C14": -9.1, "C15": 4.6}, "density_g_per_cm3": 3.84, "hydrostatic_bulk_modulus_GPa": 62.2, "bulk_modulus_bounds_GPa": [62.2, 73.8], "shear_modulus_bounds_GPa": [25.7, 44.0], "universal_anisotropy_index": 3.8, "bulk_over_shear_modulus": 1.95, "young_moduli_along_x_y_z_GPa": [159, 159, 68.8], "linear_compressibilities_along_x_y_z_per_TPa": [2.91, 2.91, 10.3], "longitudinal_sound_speed_km_per_s": 5.46, "transverse_sound_speed_km_per_s": 3.01, "mean_sound_speed_km_per_s": 3.36, "debye_temperature_K": 444, "minimum_lattice_thermal_conductivity_W_per_m_K": 1.3}, "structure": {"cell": {"a": 7.079, "c": 16.611}, "sites": [["Ba", "6c", 0, 0, 0.2114], ["Mg", "3a", 0, 0, 0], ["B", "18f", 0.0564, 0.2245, 0.5884], ["O", "18f", 0.005, 0.7674, 0.0794], ["O", "18f", 0.0534, 0.2153, 0.4115]], "relaxed_in": "r²SCAN", "starting_structure": "a measured one from the Crystallography Open Database"}, "ground_state": {"method": "r²SCAN", "program": "dft", "energy_above_hull_meV_per_atom": 0, "magnetic_order": "none"}, "notes_on_the_results": {"notes": ["The crystal is so anisotropic that its polycrystal's shear modulus, and what follows from that, is only a rough guide."]}, "run_times": {"this_property": ["r²SCAN relaxation in a fixed cell for the elastic constants, 5 runs (21 atoms, 80 k-points): from 17 s (3 steps) to 2.0 min (8 steps) on 16 vCPUs, summing to 5.1 min."]}}